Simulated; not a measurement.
{"formula": "Ti4CoGa", "space_group": "P4/mcc", "property": "a calculation that gave no result", "of": {"calculation": "magnetocrystalline anisotropy", "settings": {"functional": "r2SCAN", "self-consistent": false}}, "method": {"name": "magnetocrystalline anisotropy, for the crystal as relaxed in r²SCAN", "program": "dft"}, "notes": ["The remaining notes are on the crystal's structure and ground state.", "r²SCAN puts the magnetic metals Cr, Fe and Co too low in energy beside many of their compounds, so one that has been made can seem unstable, most of all where that element is among its competing phases."], "caution": "The crystal's structure or ground state is in some doubt; see the notes after the results.", "structure": {"cell": {"a": 6.086, "c": 5.097}, "sites": [["Ti", "8m", 0.1449, 0.3239, 0], ["Co", "2a", 0, 0, 0.25], ["Ga", "2c", 0.5, 0.5, 0.25]], "relaxed_in": "r²SCAN", "starting_structure": "a calculated one from the Alexandria database"}, "ground_state": {"method": "r²SCAN", "program": "dft", "energy_above_hull_meV_per_atom": 108, "magnetic_order": "ferrimagnetic", "kind_of_order_is_decided_in_this_method": false}, "notes_on_the_results": {"notes": ["The anisotropy is not settled, since the spins' response to spin–orbit coupling could not be solved.", "The remaining notes are on the crystal's structure and ground state.", "The magnetic order is undecided, since the lowest states are too close to rank with confidence. DFT often gives a metal weak moments that the real one lacks, so this one's may not be real.", "In its magnetic order, a distortion shifts atoms by up to 0.02 Å, which is averaged out in the structure that is given."]}, "run_times": {"this_calculation": ["r²SCAN single point with force-theorem magnetic anisotropy, stopped by an error (24 atoms, 108 k-points, spin-polarised): 3.5 min on 16 vCPUs (Intel Xeon)."]}}